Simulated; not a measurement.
{"formula": "TiNi12Sn3", "space_group": "P4/mmm", "property": "optical response and colour of a metal", "method": {"name": "r²SCAN", "program": "dft", "known_error": "In our tests on 21 metals, its reflectance near 633 nm missed the measured one by 4 percentage points in the median, but by 19 to 28 in copper, TiN and AuAl₂, and in an earlier test by 38 in VN."}, "notes": ["The spectrum is that of independent particles, without local fields or spin–orbit coupling. The free electrons' damping isn't calculated, but taken as 0.1 eV. The transitions between bands are smeared by 0.1 eV, and their lifetimes, which would smooth peaks and dips, are left out.", "A reflectance is a flat surface's at normal incidence, and the colour is that of its mirror reflection in daylight. They and ε are means over polarisations. The film is free-standing and has that mean ε, and the sunlight is AM1.5G. The sphere is far smaller than the wavelength, and a value for a range is a mean over photon energy.", "The lowest plasmon is taken as the first energy at which ε₁ rises through zero with an ε₂ under 2, or under 5 if that zero is sharp. The strongest peak of energy loss can lie far higher. Over 8 eV ε₁ often grazes zero, so the plasmon can be many eV wide, and another zero could have counted. Its energy hasn't been tested against measurement."], "structure": {"cell": {"a": 3.667, "c": 14.571}, "sites": [["Ti", "1a", 0, 0, 0], ["Ni", "1c", 0.5, 0.5, 0], ["Ni", "1d", 0.5, 0.5, 0.5], ["Ni", "2h", 0.5, 0.5, 0.2463], ["Ni", "4i", 0, 0.5, 0.1175], ["Ni", "4i", 0, 0.5, 0.3726], ["Sn", "1b", 0, 0, 0.5], ["Sn", "2g", 0, 0, 0.2455]], "relaxed_in": "r²SCAN", "starting_structure": "a calculated one from the Alexandria database"}, "values": {"unscreened_plasma_energy_of_free_electrons_eV": 2.04, "least_unscreened_plasma_energy_over_polarisations_eV": 1.79, "polarisation_of_plasmon_and_onset": "across c", "lowest_plasmon_eV": 16.12, "interband_onset_eV": null, "reflectance_percent": {"450 nm": 55, "550 nm": 61, "633 nm": 68, "650 nm": 68}, "permittivity_at_633_nm": {"ε1": -12, "ε2": 25}, "interband_ε2": {"0.5 eV": 43, "0.75 eV": 70, "1 eV": 72, "1.25 eV": 65, "1.5 eV": 47, "2 eV": 23, "3 eV": 12, "5 eV": 7.8}, "plasmonic_quality_−ε1/ε2_at_633_nm": 0.5, "colour_CIELAB": {"L*": 83, "a*": 3, "b*": 7, "C*": 7}, "sunlight_absorbed_by_an_opaque_piece_percent": 35, "daylight_through_a_10_nm_film_percent": 23, "width_of_hyperbolic_range_eV": 0.0, "absorption_of_a_small_sphere_in_water_um2_per_um3": {"400 to 700 nm": 16, "700 to 1350 nm": 2.8}, "mean_interband_ε2_from_800_to_2500_nm": 63}, "ground_state": {"method": "r²SCAN", "program": "dft", "energy_above_hull_meV_per_atom": 4, "magnetic_order": "none"}, "notes_on_the_results": {"notes": ["The free electrons' plasma energy is 2.04 eV (2.2 across c and 1.8 along c). The plasmon is given for light polarised across c, where the crystal conducts best. That polarisation's ε₁ first rises through zero at 0.22 eV, but with an ε₂ of 65 that is too damped to count as a plasmon. The lowest zero that is sharp, or has little loss, is the plasmon at 16.12 eV.", "Up to 8 eV, the mean ε₂ of the transitions between bands has a local peak of 74 at 0.9 eV. For light polarised across c, the ε₂ of the transitions between bands is already over 1 at 0.3 eV, the lowest energy that is looked at, so no onset is given. A clear window, in which it stays under 1 just above the plasmon, is looked for only where the plasmon lies under 5 eV.", "At 633 nm, depending on the polarisation, it reflects 68% across c and 66% along c, a contrast of 2 points.", "The absorption of a small sphere of it in water has no strong, clear peak between 0.5 and 5 eV, but rises to 60 μm² per μm³ by 5 eV. The sphere's plasmon needs ε₁ near −3.5 and a small ε₂.", "From 3.44 eV to 3.53 eV, ε₁ is negative for one polarisation and positive for another. But to count as hyperbolic it has to be larger in size than ε₂ in both, and no such range is 0.05 eV wide. Within that stretch it comes nearest at 3.48 eV, where ε is −1.3 + 10i across c and 0.09 + 12i along c."]}, "run_times": {"this_property": ["r²SCAN single point with independent-particle optics (16 atoms, 288 k-points, 267 bands, k·p interpolation between the k-points): 4.7 min on 4 vCPUs (Intel Xeon)."]}}